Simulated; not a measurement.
{"formula": "Ge3O4", "space_group": "P4_2/mbc", "property": "point defect", "of": {"defect": "N on O's site", "site": ["O", "8h", 0.1023, 0.6203, 0]}, "method": {"name": "r²SCAN supercell at one k-point, searched from several starting structures in PBEsol, relaxed in VASP, given its energies by single points in our DFT code, corrected for its size, and set against HSE06's band edges", "program": "VASP 6.6.1 for the supercells' structures, with our DFT code for their energies, our DFT code for the band edges and the permittivity, and pydefect 0.10.1 for the correction", "known_error": "Twenty-four acceptors' levels were 0.26 eV from measured ones on average, and mostly too deep, and localised holes were up to 0.8 eV too deep; formation energies were 0.5 eV off for Schottky and Frenkel pairs, nearly all in halides, and a like calculation of neutral oxygen vacancies was 0.8 eV off. All those tests but the oxygen vacancies' had VASP's energies for the supercells, and not our DFT code's. The cells weren't relaxed again in our DFT code, which would usually change the energies only slightly."}, "notes": ["The remaining notes are on the crystal's structure and ground state.", "The gap in r²SCAN is typically 20 to 30% too narrow, by our tests."], "caution": "Some of these results are doubtful; see the notes after them.", "structure": {"cell": {"a": 8.042, "c": 5.641}, "sites": [["Ge", "4d", 0, 0.5, 0.25], ["Ge", "8h", 0.1479, 0.1674, 0], ["O", "8g", 0.3318, 0.8318, 0.25], ["O", "8h", 0.1023, 0.6203, 0]], "relaxed_in": "r²SCAN", "starting_structure": "a guess, made by putting other elements into another crystal's structure, and relaxing or resizing it with learned potentials"}, "values": {"host_band_gap_eV": 3.18, "stable_charges": [0, -1], "further_charges_may_be_stable": true, "transition_levels": [{"charges": "0/-1", "above_valence_band_eV": 0.93, "below_conduction_band_eV": 2.25, "kind": "hole localised at the defect"}], "formation_energy_with_fermi_level_at_valence_band_top_eV": {"0": 1.54, "-1": 2.47}, "formation_energy_with_fermi_level_in_mid_gap_eV": 0.88, "growth_for_these_energies": {"favours_the_defect": "most", "chemical_potentials_from_elements_at_0_K_eV": {"N": -1.03, "O": -2.73}, "in_equilibrium_with": ["the phases into which the crystal would decompose, in its place", "elemental Ge", "N₂ gas at 1000 K and 1 bar", "solid GeO₂ from the Materials Project"]}, "unpaired_electrons": {"0": 1, "-1": 0}}, "ground_state": {"method": "r²SCAN", "program": "our DFT code", "energy_above_hull_meV_per_atom": 100, "magnetic_order": "none"}, "notes_on_the_results": {"notes": ["Charges from +1 to −1 were calculated, in a supercell of 56 atoms whose images lie 9.8 Å apart. There, at one mean-value k-point, away from Γ, VASP relaxed ten defect structures with PBEsol, and then, with r²SCAN, the best at each charge that the defect held. A relaxation stops, often at its first step in the second functional, once it is predicted to gain under 4 meV more in the first or 8 meV in the second, and that gain is counted. One that runs out of steps may have up to 50 meV left. The size correction (after Kumagai and Oba) uses a static permittivity of 12.1 to 15.7 by axis. Of two sites it is on the one that is lowest at a charge of −1, by 0.49 eV in PBEsol. Its other charges were started only there, and on another site its levels may differ.", "Aligned by the mean electrostatic potential, HSE06's valence-band top lies 0.34 eV below r²SCAN's, and its conduction-band bottom 0.37 eV above r²SCAN's, whose gap is 2.47 eV with the supercell's settings. Unless it is said below, a deep level stays put while those edges move, so its depth changes by that edge's shift.", "The formation energies and levels are from single points in our DFT code with r²SCAN, at the same k-point, on the structures that VASP relaxed: the perfect cell's and the defect's at charges of +1, 0 and −1, and also as the trapped hole distorts it. The elements' energies are our DFT code's too, as the chemical potentials are. The structures, the spins, the orbitals that decide which states count and the relaxation that follows a capture are VASP's. So are r²SCAN's own gap and band edges above, and the energy by which the perfect crystal traps a carrier, which therefore compares only roughly with the energies here.", "At the level (0/−1) the hole is localised on a single Ge (one with 1 N and 2 O neighbours). Its energy is taken from the orbital that it empties, in the distorted cell with that orbital filled, since r²SCAN would spread it out, and moves with the valence-band top from r²SCAN to HSE06. In our tests holes that spread this far over their neighbours came out 0.2 to 0.3 eV too deep in a cell of the usual size. It isn't known whether the defect can turn positive, since no starting structure put a second hole into the first one's distortion.", "At a charge of −1, it has 4 Ge at 1.90 to 2.19 Å, where O had 3 Ge at 1.90 to 2.04 Å. At a charge of 0 the defect has the localised hole. 41% of its orbital is on one Ge, with 15% on one N and 15% in all on two O nearby. The Ge's 2 bonds to O, of 1.96 Å, shorten by 0.11 Å, and its bond to N, of 1.98 Å, shortens by 0.12 Å. The Ge moves 0.23 Å relative to those neighbours. Another bond of 2.19 Å, between one Ge and one N, lengthens by 0.24 Å.", "These energies put the crystal 100 meV per atom above its competing phases of other formulas, so it is taken as level with them, which narrows the chemical potentials' range or fixes them.", "The following capture's numbers are only for information, and aren't settled, since the carrier is loosely trapped, and in GaN such a one's emission came out 0.8 eV too low. At a charge of 0 the defect can capture an electron from the conduction-band bottom, which frees 2.25 eV. The atoms then move, by 2.6 amu^½ Å in mass-weighted distance, and give 0.89 eV to phonons, so the emission peaks at 1.36 eV. Of that relaxation, 0.27 eV is the correction for the cell's size, mostly for the ions' polarisation beyond it. The motion and its forces are only those within the cell. By the forces that set off that motion, the phonons' mean energy is 61 meV, and so the Huang–Rhys factor is 15. That makes the band 0.55 eV wide at half its height in the cold, and 0.60 eV at 300 K. The two states' parabolas cross 0.52 eV up, which is the classical barrier to capture without light. Any error in HSE06's gap passes into these energies.", "By this method a hole also traps itself in the perfect crystal, by perhaps 0.28 eV, so no more than the rest of its depth binds it to the defect.", "N₂ and O₂ are taken as no richer than at 1000 K and 1 bar, and all else is at 0 K. With the Fermi level less than 0.71 eV below the conduction-band bottom its energy is below zero, so it would form until it had pushed the Fermi level back. No growth is in equilibrium with so unstable a crystal. Its own atoms' chemical potentials are on average 0.10 eV higher than those that are used, and one element's may be many times that, which would shift the formation energies, but not the levels.", "Only the nearest neighbours are listed, so longer bonds may be left out. HSE06 often makes so wide a gap too narrow, by a few tenths of an eV or, in the widest, by over 2 eV, so levels may lie further from one edge or both than is given, and one just inside the true gap may be missed. The edges' error also passes into the formation energies of charged states, and of those with a shallow or localised carrier.", "The remaining notes are on the crystal's structure and ground state.", "Learned potentials relaxed some other structures of this formula and put them higher, and DFT didn't calculate them, so one may still be lower."]}, "run_times": {"this_property": ["Our DFT code, r²SCAN single point (28 atoms, 24 k-points): 11 s on 4 vCPUs (AMD EPYC).", "Our DFT code, HSE06 single point with band energies (28 atoms, 36 k-points, bands at 1 k-point): 1.9 min on 16 vCPUs (AMD EPYC).", "Our DFT code, r²SCAN single point with band energies (28 atoms, 54 k-points, bands at 4 k-points): 18 s on 4 vCPUs (AMD EPYC).", "Our DFT code, r²SCAN DFPT Γ-point phonons, permittivity and Born charges with their ground state (28 atoms, 48 k-points, further k-points of its own for the field's response): 1.8 min on 16 vCPUs (AMD EPYC).", "pydefect, finite-size charge corrections, 16 runs: 2 to 4 s each on 4 vCPUs (AMD EPYC), summing to 37 s.", "Our DFT code, r²SCAN single point, 5 runs (56 atoms, 1 k-point): from 19 s (charged cell) to 60 s (spin-polarised) on 4 vCPUs (Intel Xeon), summing to 2.6 min.", "Our DFT code, r²SCAN single point with band energies (28 atoms, 54 k-points, bands at 12 k-points): 22 s on 4 vCPUs (Intel Xeon).", "Its runs, timed or not, include those on the perfect crystal, and any on an element, but not those behind its hull of competing phases."]}}